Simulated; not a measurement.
{"formula": "GeS", "space_group": "Fddd", "property": "band gap", "method": {"name": "HSE06, without phonons or spin–orbit coupling, but for the values that name the coupling", "program": "dft", "known_error": "In our tests on 150 semiconductors to which it gave 1 to 4 eV, HSE06 missed the measured gap by 0.3 eV on average, and was up to about 1 eV too narrow in ionic ones."}, "notes": ["HSE06's band edges were sought on its k-mesh, at points where the ground state's bands lie at or near their edges, and where its own levels pointed to a narrower gap. So a place that symmetry doesn't fix is usually taken from those bands, and is only rough.", "Coordinates of k are in the reciprocal axes of the conventional cell."], "values": {"band_gap_eV": 1.19, "gap_type": "indirect", "valence_top_at": "near k = (0, 0.8, 0)", "conduction_bottom_at": "near k = (0.39, 0.64, 0.01)", "least_direct_gap_eV": 1.34, "least_direct_gap_at": "near k = (0, 0.87, 0)", "band_gap_with_spin_orbit_eV": 1.18}, "measured": ["Measured on GeS (Pnma): band gap 1.77 eV (298 K).", "Measured on GeS (Pnma): band gap 1.6 eV.", "Measured on GeS (Pnma): band gap 1.8 eV (300 K).", "Measured on GeS (Pnma): smallest direct gap 1.7 eV (single crystal, 20 K, photoreflectance).", "Measured on GeS (Pnma): smallest direct gap 1.6 eV (single crystal, room-temperature absorption)."], "structure": {"origin_choice": 2, "cell": {"a": 7.25, "b": 8.664, "c": 10.967}, "sites": [["Ge", "16e", 0.3596, 0.125, 0.125], ["S", "16f", 0.125, 0.3263, 0.125]], "relaxed_in": "r²SCAN", "starting_structure": "a calculated one from the Alexandria database"}, "ground_state": {"method": "r²SCAN", "program": "dft", "energy_above_hull_meV_per_atom": 139, "band_gap_eV": 0.85, "magnetic_order": "none"}, "notes_on_the_results": {"notes": ["The gap with spin–orbit coupling is HSE06's, less the 0.01 eV that the coupling takes from the gap in r²SCAN on this structure.", "The remaining notes are on the crystal's structure and ground state.", "Another structure of this formula, a measured one (COD 2107064) in space group Pnma, whose strongest bonds, judged by their lengths, form layers, lies 95 meV per atom below the crystal."]}, "run_times": {"this_property": ["HSE06 single point with band energies (8 atoms, 5×5×5 k-mesh, bands at 7 k-points): 24 s on 16 vCPUs (AMD EPYC).", "r²SCAN+SOC single point with band energies (8 atoms, 96 k-points, with a search for the band edges over many further k-points): 22 s on 16 vCPUs (AMD EPYC).", "Together these used 12 vCPU-minutes.", "Of these, the runs added for a study of the band edges with spin–orbit coupling (methods run: r²SCAN+SOC) used 5.9 vCPU-minutes.", "A calculation may also rest on runs that weren't added for it."]}}